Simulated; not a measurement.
{"film": "Cu", "face": "Cu(111)", "precursor": "Cu(dmap)2", "co_reactants": ["CH3CH2I", "H2"], "abbreviations": {"Hdmap": "1-dimethylamino-2-propanol, C5H13NO", "dmap": "1-dimethylamino-2-propoxide, C5H12NO"}, "about": "A calculated cycle of thermal atomic layer deposition (ALD), in growth on one face of the film itself, so it says nothing of nucleation on another material. Its values are calculated, and use a measurement only where they say so. The precursor and the process may never have been tried, and volatility wasn't calculated. * marks an adsorbed species, (g) a gas and (s) a solid. Formulas show which atoms are joined, and no multiple bonds.", "caveat": "In rev-vdW-DF2's tests of this slab with Cl, CO and an adatom, a finer k-mesh than the energies' moved an energy of adsorption by up to 0.02 eV (1.4%), a wider cell (where the site was the same) by 0.03 eV (2.2%), and more held layers by 0.04 eV (3.0%), where the percentages are of those energies' mean size.", "series": ["Thermal ALD on Cu(111) with CH3CH2I and then H2, in which the metal's precursor changes", "Thermal ALD on Cu(111) from Cu(dmap)2, in which the co-reactant changes", "Thermal ALD from Cu(dmap)2 and CH3CH2I and then H2, in which the film or its face changes"], "conditions": "Cu(dmap)2 at 10 Pa for 2 s, then CH3CH2I at 100 Pa for 10 s, then H2 at 100 Pa for 10 s, each followed by 5 s in vacuum.", "method": {"slab": "The slab was cut from the crystal at rev-vdW-DF2's lattice (a = 3.608 Å), and is 6.2 Å thick, with its lowest 50% of atoms held.", "dft": "Plane-wave PAW DFT in our DFT code. Each adsorbed fragment and each step was calculated alone on a slab about 11 to 14 Å wide. Learned potentials proposed poses and paths, and rev-vdW-DF2 gave the structures and the adsorbates' harmonic vibrations. r²SCAN+rVV10, optB88-vdW and RPBE are single points on those. optB88-vdW is close kin to rev-vdW-DF2, so their agreement shows little. RPBE has no dispersion, and can leave a molecule unbound on those structures, which acts as a false barrier to its landing, so its kinetics means little for bulky precursors.", "network": "The steps were listed by rule: the loss of each ligand, the scissions of small fragments, chosen transfers of H and of ligands, and the ways to volatile products. A step outside that list may be faster. A metal complex or silane that any of our cycles doses is taken only in the pose in which it lands, even where a step makes it on the face. Some have a form that is lower by 0.2 to about 2 eV, so such a step can be far too slow. A larger ligand breaks down only by the one or two routes that a rough search with the learned potential PET-MAD found easiest, and takes H in one order. That choice matters: for one Ru precursor, adding other cycles' carbon fragments cut the growth 7 to 600 times, and the precursor's own deposition thousands of times.", "rates": "Harmonic transition-state theory, on the adsorbates' own modes less a saddle's lowest, with those under 50 cm⁻¹ raised to that, and ideal gases with their full entropy. There's no tunnelling, and equivalent paths count once. Diffusion and a molecule's landing in its adsorbed state are assumed to have no barrier. An atom joins or leaves a solid, with no barrier, as a bare adatom. On a flat face a lone one usually lies well above the solid, so the last ligand may leave more easily at a real step or island. A metal atom can also do so with one of the face's O, as at a kink, and in a further run with one halogen. Either can give etching, which may or may not be real. Where DFT's layers of a compound film's own elements, or of Al or Zn, gather into islands, atoms also pass straight between those and the solids, which can speed etching as well as growth, though a step's values are a lone adatom's. Other atoms first have to leave theirs.", "simulation": "Our own mean-field rate equations, with 15 sites a nm² and nothing fitted to measurements, ran from the clean face for up to 100 cycles. Residues can go on building up for thousands, so even a growth that isn't marked as still changing may later fall, or stop. By-products never return, one with a metal, Si or B but no C or H leaves no faster than its vapour pressure in that functional allows (where it isn't also a reactant, and the calculated solids and 100 Pa of O2 can make it up; RPBE's is often many powers of ten above the others', and can give false etching), and the face keeps its structure. In a cycle, residues stay on top and block the face, and a solid that their chemical potentials favour is only noted. The precursor was also run by itself, on the steps that all its cycles on this face share, and once more with its metal's carbides, nitrides, oxides and phosphides free to grow and one atomic layer of the film within reach. Any carbon of its own can also become graphite, with no barrier, in a third such run, and in no other. In those three its own O, and its N except on a nitride, are crowded as its other fragments are. No other solid has a surface of its own, so the model can miss the growth of an oxide that ends a real window. The cycles ended sooner only where they repeated exactly, or were very slow to integrate. Any others are marked as still changing if their deposit varied by over 5% plus 0.005 atoms a nm² in the last 30, unless they swing. A swing's mean can depend on the time steps. Bare foreign adatoms that are under 1e-20 a site name no solid, unless the face also holds islands of them, or bare carbon chains.", "crowding": "A fragment's binding weakens as in DFT's layers of it, or of one with the same two or more atoms other than H, and steeply beyond the densest, which a small cell can make too sharp for a large ligand. Any other, and NH3, is raised by the layer's spreading pressure times its van der Waals footprint, and if it's volatile by at most its binding. Any attraction in DFT's layers is left out, unless single atoms gather into islands. A gas with a calculated vapour pressure counts as volatile above 1e-4 Pa, a sharp switch that can itself start or stop the growth. Only this cycle's own layers lend their curves, so another cycle on this face may crowd the same fragment differently. A molecule that may lie on top of the layer takes almost no room, so one that evaporates slowly can pile up past a layer. A metal complex's saddle is raised as its reactants are, and any other by the mean of its two sides. There are no hydrogen bonds between unlike species, so NH3 and H2O are hindered too much. In 5678 of our rev-vdW-DF2 calculations of a fragment or a saddle in a layer of another, made after this rule was chosen, the mean rise was 0.52 eV, and 0.80 eV by this rule, whose mean error was 0.50 eV (77% of the rises' mean size). 40% of those layers were of O, CO, Cl or F, and 75% on pure metals. A full layer can jam, since a step's products need their whole size in it, which can give a false lack of growth. Growth can be very sensitive to those sizes: making one residue 7% smaller cut one cycle's a hundredfold, and giving fragments that differ only in H their own sizes, in place of one, moved some onsets by over 200 K, in several functionals alike. The model also assumes that H crowds only H, that bare metal atoms crowd only each other, that a co-reactant's own O, N, halogen, Si, B, Al or Zn species crowd only each other (but for O beside a halide or oxide precursor), and that all the rest crowd each other. In DFT's layers those groups do crowd each other. The assumption stands in for a real layer's defects and for reactions on top of it, so the groups' amounts can add up to more than a real face holds. One further run has a single group. Where a layer was calculated in two cells, and its lone fragment binds more strongly in the wider one than in the narrower, that gain is left out, as is any smaller repulsion."}, "checks_against_measurements": ["This model missed our pass mark against published processes (70% of each outcome right, and temperatures within 50 K, better than guessing their median and 75% in order). So did an earlier version, whose cases guided its changes. It ran at its own doses, on flat faces, and is fitted to no case, but wasn't built blind to any. Growth counted, self-limited or not, at any temperature that the paper tried, unless one foreign solid stayed favoured. The figures are rev-vdW-DF2's. Its new cases are too few for a pass. Of 6 processes that grew the metal, it grew it in 3, but all of those are just old cases with one more dose. In 6 that grew an oxide or a nitride, it grew no metal, but nothing else either. For 7 precursors, its temperatures of decomposition were a mean 219 K from the published ones (42% of the absolute temperature; +162 K with its sign), or 120 K (23%; +40 K) if their carbon can become graphite, against 85 K for guessing their median. Many of the published ones are only upper bounds, and one is disputed. On the old cases, which are no test of the changes, it grew the metal in 19 of the 24 that did (RPBE in 4, and rev-vdW-DF2 in 2 if every adsorbate crowds every other), and wrongly in 3 of the 11 that didn't. It was off by 78 K (16%; +58 K) in 18 lowest reported temperatures of growth, against 47 K for guessing, and by 267 K (50%; +255 K) in 8 of decomposition, or 126 K (24%; +37 K) with graphite, against 86 K. Temperatures outside 50 to 650 °C count as those ends, and without graphite 9 of the 15 precursors didn't decompose below 650 °C. Most of the processes that grew the metal burn the ligands of Ru, Rh or Ir, and none confirms the model's growth from a chloride, or of a silicide or an aluminide.", "The model also missed our pass mark on published processes for Co, Cu, Ni, Pt, W and four nitrides, with no silicide or aluminide among them. They were listed beforehand, but the model was then changed after runs on closely related cycles, and a few weren't calculated. In rev-vdW-DF2 it grew the metal in 13 of 15 that did (7 if every adsorbate crowds every other, and 4 in RPBE), though two of those were only a Cu precursor's own decomposition. The count stayed at 13 until more of nitrogen's steps were added, which made it 14, but that came after these results had been seen, so the gain is no test. It grew the metal in just 2 of 12 more that had been set aside as poorer tests. It grew a conducting nitride in 2 of 10 that did, and only from 450 °C. Of 28 that gave an oxide, another nitride or nothing, it wrongly grew the conductor in 11 (4 with that crowding), and nothing in 14. With O₂ or O₃ as the only co-reactant, all 12 processes of Co, Cu, Ni and W really gave oxides, but it gave the metal in 7. It was off by a mean 122 K (23% of the absolute temperature; +89 K with its sign) in 11 lowest reported temperatures of growth, most of all on the nitrides, against 79 K for guessing their median. In 11 temperatures of decomposition, many only bounds and none on Cu or Ni, it was off by 264 K (51%; +264 K), or 135 K (26%; +84 K) with graphite, against 66 K. Those figures count as 650 °C the 2 that didn't grow below that, and the 7 that didn't decompose (1 with graphite).", "Against the tabulated enthalpies of 26 whole reactions of 12 precursors (halides, carbonyls and RuO₄), for each molecule of precursor, the mean absolute error was 1.57 eV (47% of the mean size) in rev-vdW-DF2, 1.59 (47%) in r²SCAN+rVV10, 1.94 (57%) in optB88-vdW and 1.76 (52%) in RPBE. Every one was too far uphill in every method, so the methods' spread doesn't show this error. VASP repeated three of them in all but RPBE, and was a further 0.05 to 0.36 eV uphill (2% to 13% of the error). In rev-vdW-DF2, 93 differences between them of over 0.3 eV (5.1 on average) were 15% off, and 95% had the right sign. So rev-vdW-DF2 missed our pass mark (0.5 eV and 15%). For 3 that burn two precursors' ligands, the mean absolute error was 5.53 eV (8.9% of the mean size) in rev-vdW-DF2, 4.46 (7.1%) in r²SCAN+rVV10, 5.67 (9.1%) in optB88-vdW and 4.88 (7.8%) in RPBE. So rev-vdW-DF2 missed our pass mark (the same).", "Against 15 barriers of small molecules on Ru, Rh, Ir and NiAl, derived from measurements (three are those of functionals that match molecular beams, one of them RPBE), the mean absolute error was 0.41 eV (46% of the mean size) in rev-vdW-DF2, 0.50 (55%) in r²SCAN+rVV10, 0.35 (39%) in optB88-vdW and 0.16 (18%) in RPBE. On average rev-vdW-DF2 put the 7 from the gas 0.56 eV (77%) too low, the 5 splittings on the surface 0.29 eV (31%) too low and the 3 recombinations 0.28 eV (22%) too high. In rev-vdW-DF2, 29 differences between them of over 0.2 eV (0.87 on average) were 58% off, and 86% had the right sign. So rev-vdW-DF2 missed our pass mark (0.2 eV and 25%, with differences under 50% off and 85% right in sign). RPBE met it. Trends between faces are barely tested. No measured case had a halogen, a precursor or a large ligand, or was on Mo or a silicide.", "Against 9 binding energies of H, O and small molecules on Ru, Rh and Ir, derived from measurements, the mean absolute error was 0.33 eV (29% of the mean size) in rev-vdW-DF2, 0.49 (43%) in r²SCAN+rVV10, 0.33 (29%) in optB88-vdW and 0.29 (25%) in RPBE. In rev-vdW-DF2, all of them were too strong. RPBE's error is mostly that of NH₃ and two alkanes, which it binds too weakly or not at all. In rev-vdW-DF2, 7 differences between them of over 0.2 eV (0.61 on average) were 25% off, and 100% had the right sign. So rev-vdW-DF2 missed our pass mark (0.2 eV and 25%, with differences under 50% off and 85% right in sign). Trends between faces are barely tested. No measured case had a halogen, a precursor or a large ligand, or was on Mo or a compound."], "this_network": {"fragments": 95, "steps": {"with a saddle": 142, "with no saddle on their lowest proposed path": 2, "with an estimated top": 5, "dropped, since a fragment of theirs falls apart by itself": 1}, "layers": 18}, "how_steps_are_given": "Each functional's list is the reaction energy and the barrier (electronic, in eV), and log10 of the rate constant per second at 200, 300 and 400 °C. All are for the bare face, and count from reactants that lie apart, so crowding changes them. A rate is the constant times each reactant's coverage, and a landing's is for one site at its dose's pressure. The bonds and the prefactor are rev-vdW-DF2's, and the prefactor goes with the electronic barrier at 300 °C. The lists of fastest steps rank only scissions, chosen transfers and desorption, and not additions or most other reverse steps, which may be faster.", "cycle": {"simulation": "rev-vdW-DF2's at 50 °C", "outcome": "unlimited growth", "its last cycle's balance for each Cu atom, to two figures, without traces but with side reactions, which an endless supply of gas can make huge": "Cu(dmap)2(g) → Cu(s) + 0.32 Hdmap(g) + 1.7 CH3N(CH3)CH2C(CH3)O(g) + 0.68 H2(g)", "route": "One closed route along that cycle's net flows, for one unit of Cu. Others run beside it, so its net reaction needn't be the balance. On balance this route takes up no CH3CH2I and H2.", "net": {"reaction": "Cu(dmap)2(g) → Cu(s) + 2 CH3N(CH3)CH2C(CH3)O(g) + H2(g)", "electronic energy, and free energy at 200, 300 and 400 °C with each gas at 1 bar, in eV": {"rev-vdW-DF2": [0.31, -1.78, -2.15, -2.52], "r²SCAN+rVV10": [0.69, -1.4, -1.77, -2.14], "optB88-vdW": [0.39, -1.7, -2.07, -2.44], "RPBE": [-0.35, -2.44, -2.81, -3.18]}, "agreement": "The functionals agree on the sign at 300 °C, where they differ by up to 1.04 eV, or 47% of its mean size.", "by_other_methods": {"about": "Enthalpy at 298 K, partly from measurement. The gases and the solid's free atoms are in each method, in Gaussians, with rev-vdW-DF2's vibrations. The atoms condense by their elements' measured enthalpies of sublimation (CRC Handbook, 2000), and a compound forms from its elements in rev-vdW-DF2. It has no spin–orbit coupling, whose lowering of a heavy atom would put deposition further downhill. No rate or simulation uses it. Against the tabulated enthalpies of 12 reductions of gaseous halides and oxides by H₂, the mean absolute error was 0.46 eV (20% of the mean size) in ωB97M-V, 0.55 (23%) in ωB97M(2) and 0.35 (15%) in CCSD(T). So ωB97M-V missed our pass mark (0.5 eV and 15%). On the 26 reactions by which the slabs' methods were checked, the mean absolute error was 0.72 eV (21% of the mean size) in ωB97M-V, 0.85 (25%) in ωB97M(2) and 0.32 (9.4%) in CCSD(T). On the 3 that burn ligands, the mean absolute error was 1.68 eV (2.7% of the mean size) in ωB97M-V, 1.68 (2.7%) in ωB97M(2) and 0.32 (2.1%) in CCSD(T) (on the 1 that gave a value). No scored case had Rh or Ir.", "enthalpy_at_25_°C_eV": {"ωB97M-V": 0.3, "ωB97M(2)": 0.35}}}, "doses": [{"dose": "Cu(dmap)2", "sum": "Cu(dmap)2(g) → Cu(s) + 2 CH3N(CH3)CH2C(CH3)O(g) + H2(g)", "steps": [{"step": "Cu(dmap)2(g) → Cu(dmap)2*", "rev-vdW-DF2": [-2.25, 0.0, 3.7, 3.7, 3.6], "r²SCAN+rVV10": [-2.65, 0.0, 3.7, 3.7, 3.6], "optB88-vdW": [-2.51, 0.0, 3.7, 3.7, 3.6], "RPBE": [0.02, 0.02, -2.1, -1.9, -1.8]}, {"step": "Cu(dmap)2* → Cu(CH3N(CH3)CH2C(CH3)O)(dmap)* + H*", "times": "2", "rev-vdW-DF2": [0.14, 0.81, 6.4, 7.6, 8.5], "r²SCAN+rVV10": [0.08, 0.78, 6.6, 7.8, 8.7], "optB88-vdW": [0.21, 0.86, 5.8, 7.1, 8.1], "RPBE": [-0.06, 0.95, 4.8, 6.4, 7.4], "bonds_at_the_saddle": "C–H 1.72 Å", "log10_prefactor": 14.7}, {"step": "Cu(CH3N(CH3)CH2C(CH3)O)(dmap)* → Cu(dmap)* + CH3N(CH3)CH2C(CH3)O*", "times": "2", "note": "Its lowest proposed path had no saddle. Any further barrier is the height of a pose on that path over the lowest one.", "rev-vdW-DF2": [0.1, 0.14, 11.6, 11.9, 12.1], "r²SCAN+rVV10": [0.0, 0.1, 12.1, 12.5, 12.7], "optB88-vdW": [0.13, 0.13, 11.3, 11.6, 11.9], "RPBE": [0.32, 0.37, 9.3, 10.0, 10.5], "log10_prefactor": 13.2}, {"step": "Cu(dmap)* → Cu* + dmap*", "rev-vdW-DF2": [0.28, 0.6, 7.0, 8.0, 8.8], "r²SCAN+rVV10": [0.29, 0.63, 6.6, 7.7, 8.5], "optB88-vdW": [0.26, 0.57, 7.2, 8.2, 8.9], "RPBE": [0.52, 0.63, 6.7, 7.8, 8.5], "bonds_at_the_saddle": "Cu–N 3.01 Å", "log10_prefactor": 13.3}, {"step": "Cu(dmap)* + dmap* → Cu(dmap)2*", "rev-vdW-DF2": [0.47, 0.73, 5.4, 6.7, 7.6], "r²SCAN+rVV10": [0.74, 0.88, 3.7, 5.3, 6.5], "optB88-vdW": [0.4, 0.66, 6.1, 7.3, 8.1], "RPBE": [0.17, 0.76, 5.1, 6.4, 7.4], "bonds_at_the_saddle": "Cu–O 2.57 Å", "log10_prefactor": 13.1}, {"step": "CH3N(CH3)CH2C(CH3)O* → CH3N(CH3)CH2C(CH3)O(g)", "times": "2", "rev-vdW-DF2": [0.86, 0.86, 9.5, 10.9, 11.9], "r²SCAN+rVV10": [1.2, 1.2, 5.9, 8.0, 9.4], "optB88-vdW": [1.0, 1.0, 8.0, 9.7, 10.9], "RPBE": [-0.52, 0.0, 13.0, 13.1, 13.1], "log10_prefactor": 18.5}, {"step": "2 H* → H2*", "rev-vdW-DF2": [0.37, 0.91, 4.5, 6.2, 7.4], "r²SCAN+rVV10": [0.67, 1.01, 3.6, 5.4, 6.7], "optB88-vdW": [0.27, 0.94, 4.3, 6.0, 7.2], "RPBE": [0.19, 0.94, 4.3, 6.0, 7.2], "bonds_at_the_saddle": "H–H 1.00 Å", "log10_prefactor": 14.2}, {"step": "H2* → H2(g)", "rev-vdW-DF2": [0.04, 0.04, 11.2, 11.1, 11.0], "r²SCAN+rVV10": [0.05, 0.05, 11.1, 11.1, 11.0], "optB88-vdW": [0.05, 0.05, 11.1, 11.0, 11.0], "RPBE": [-0.02, 0.0, 11.9, 11.6, 11.5], "log10_prefactor": 11.4}, {"step": "Cu* → Cu(s)", "reaction_energy_eV": {"rev-vdW-DF2": -0.81, "r²SCAN+rVV10": -0.97, "optB88-vdW": -0.76, "RPBE": -0.7}}]}]}, "competing_reactions": {"fastest_steps_of_each_reactant_and_ligand": {"Cu(dmap)2*": [{"step": "Cu(dmap)2* → Cu(dmap)* + dmap*", "rev-vdW-DF2": [-0.47, 0.26, 9.4, 9.9, 10.2], "r²SCAN+rVV10": [-0.74, 0.14, 10.6, 10.9, 11.1], "optB88-vdW": [-0.4, 0.27, 9.3, 9.8, 10.2], "RPBE": [-0.17, 0.59, 5.8, 6.9, 7.7], "bonds_at_the_saddle": "Cu–O 2.57 Å", "log10_prefactor": 12.1}, {"step": "Cu(dmap)2* → Cu(CH3N(CH3)CH2C(CH3)O)(dmap)* + H*", "values": "as above"}, {"step": "Cu(dmap)2* + H* → Cu(dmap)* + Hdmap*", "note": "Its top is the highest of several saddles.", "rev-vdW-DF2": [-0.18, 0.75, 6.0, 7.3, 8.2], "r²SCAN+rVV10": [-0.1, 0.9, 4.3, 5.9, 7.1], "optB88-vdW": [-0.13, 0.77, 5.6, 7.0, 8.0], "RPBE": [-0.28, 0.86, 4.8, 6.3, 7.4], "bonds_at_the_saddle": "Cu–O 1.95 Å, O–H 1.49 Å", "log10_prefactor": 13.8}, {"step": "Cu(dmap)2* → Cu(dmap)2(g)", "rev-vdW-DF2": [2.25, 2.25, -5.4, -1.3, 1.5], "r²SCAN+rVV10": [2.65, 2.65, -9.7, -4.8, -1.5], "optB88-vdW": [2.51, 2.51, -8.2, -3.6, -0.4], "RPBE": [-0.02, 0.0, 13.0, 13.1, 13.1], "log10_prefactor": 18.4}], "CH3CH2I*": [{"step": "CH3CH2I* → C2H5* + I*", "rev-vdW-DF2": [-0.65, 10.0, 10.6, 11.1], "r²SCAN+rVV10": [-0.97, 0.17, 13.0, 13.1, 13.1], "optB88-vdW": [-0.62, 0.43, 10.3, 10.9, 11.3], "RPBE": [-0.43, 0.51, 9.5, 10.2, 10.8], "bonds_at_the_saddle": "C–I 3.60 Å", "log10_prefactor": 14.7}, {"step": "CH3CH2I* → CH3CH2I(g)", "rev-vdW-DF2": [0.67, 0.67, 9.4, 10.5, 11.2], "r²SCAN+rVV10": [0.88, 0.88, 7.2, 8.7, 9.7], "optB88-vdW": [0.72, 0.72, 8.9, 10.1, 10.9], "RPBE": [-0.15, 0.0, 13.0, 13.1, 13.1], "log10_prefactor": 16.4}, {"step": "CH3CH2I* → CH3CHI* + H*", "rev-vdW-DF2": [0.69, 1.5, -1.7, 0.8, 2.5], "r²SCAN+rVV10": [0.49, 1.41, -0.8, 1.5, 3.2], "optB88-vdW": [0.74, 1.59, -2.7, 0.0, 1.8], "RPBE": [0.98, 1.81, -5.0, -2.0, 0.2], "bonds_at_the_saddle": "C–H 1.63 Å", "log10_prefactor": 14.0}], "H2*": [{"step": "H2* → H2(g)", "values": "as above"}, {"step": "H2* → 2 H*", "rev-vdW-DF2": [-0.37, 0.55, 4.8, 5.6, 6.2], "r²SCAN+rVV10": [-0.67, 0.33, 7.1, 7.5, 7.7], "optB88-vdW": [-0.27, 0.67, 3.5, 4.6, 5.3], "RPBE": [-0.19, 0.75, 2.7, 3.9, 4.7], "bonds_at_the_saddle": "H–H 1.00 Å", "log10_prefactor": 10.4}], "dmap*": [{"step": "dmap* → CH3N(CH3)CH2C(CH3)O* + H*", "rev-vdW-DF2": [0.72, 1.18, 2.8, 4.7, 6.1], "r²SCAN+rVV10": [0.82, 1.28, 1.8, 3.8, 5.3], "optB88-vdW": [0.74, 1.22, 2.4, 4.4, 5.8], "RPBE": [0.42, 1.1, 3.7, 5.4, 6.7], "bonds_at_the_saddle": "C–H 1.68 Å", "log10_prefactor": 15.1}]}, "the_precursor_alone": {"about": "One dose and purge of the precursor on the clean face at 400 °C, in rev-vdW-DF2's simulation.", "gases_given_off_less_taken_up_per_nm2": {"CH3N(CH3)CH2C(CH3)O(g)": 250000, "Cu(dmap)2(g)": -120000, "H2(g)": 120000, "Hdmap(g)": 360}, "left_on_each_nm2": {}, "one_of_its_routes": "Cu(dmap)2(g) → Cu(s) + 2 CH3N(CH3)CH2C(CH3)O(g) + H2(g)", "steps": [{"step": "Cu(dmap)2(g) → Cu(dmap)2*", "values": "as above"}, {"step": "Cu(dmap)2* → Cu(dmap)* + dmap*", "values": "as above"}, {"step": "Cu(dmap)* → Cu* + dmap*", "values": "as above"}, {"step": "dmap* → CH3N(CH3)CH2C(CH3)O* + H*", "times": "2", "values": "as above"}, {"step": "CH3N(CH3)CH2C(CH3)O* → CH3N(CH3)CH2C(CH3)O(g)", "times": "2", "values": "as above"}, {"step": "2 H* → H2*", "values": "as above"}, {"step": "H2* → H2(g)", "values": "as above"}, {"step": "Cu* → Cu(s)", "values": "as above"}]}, "by_thermodynamics": {"about": "Each reactant's most favourable overall reaction by itself or with the film, whatever its rate, among the calculated solids and this network's gases, by rev-vdW-DF2's free energy at 300 °C.", "Cu(dmap)2": {"reaction": "Cu(dmap)2(g) → Cu(s) + 3 C(s) + CO2(g) + N2(g) + 6 CH4(g)", "electronic energy, and free energy at 200, 300 and 400 °C with each gas at 1 bar, in eV": {"rev-vdW-DF2": [-3.91, -9.41, -10.43, -11.43], "r²SCAN+rVV10": [-3.74, -9.24, -10.25, -11.26], "optB88-vdW": [-3.98, -9.49, -10.5, -11.51], "RPBE": [-5.63, -11.13, -12.14, -13.15]}, "agreement": "The functionals agree on the sign at 300 °C, where they differ by up to 1.89 eV, or 17% of its mean size."}, "CH3CH2I": {"reaction": "Cu(s) + CH3CH2I(g) → CuI(s) + 3/4 C(s) + 5/4 CH4(g)", "electronic energy, and free energy at 200, 300 and 400 °C with each gas at 1 bar, in eV": {"rev-vdW-DF2": [-1.14, -1.24, -1.25, -1.26], "r²SCAN+rVV10": [-1.24, -1.33, -1.35, -1.36], "optB88-vdW": [-1.25, -1.35, -1.36, -1.37], "RPBE": [-0.77, -0.87, -0.88, -0.89]}, "agreement": "The functionals agree on the sign at 300 °C, where they differ by up to 0.48 eV, or 40% of its mean size."}, "H2": "none"}, "decomposition_in_the_gas": {"method": "Single points in Gaussian bases in our DFT code, on PBE0-D3(BJ) structures, for the single steps that a search with the learned potential OrbMol-v2 found likeliest. Saddles have transition-state theory's rates, and bonds that break without one a ceiling, from rejoining at every collision. The rates are for 10 Pa of the vapour in 100 Pa of N2, and are forward ones alone, so less is lost where the products rejoin. Surfaces, chains and routes of several steps aren't counted, and can be far faster. Against 5 measured rates of silanes' and aluminium alkyls' eliminations at high pressure, the rates were off by a mean factor of 18.1 in ωB97M-V, 19.8 in PBE0-D3(BJ) and 86.0 in r²SCAN-D4. As free-energy barriers, in ωB97M-V, 8 differences between them of over 0.2 eV (0.68 on average) were 29% off, and 100% had the right sign. So ωB97M-V missed our pass mark (tenfold, with differences under 50% off and 85% right in sign). No transition metal's rate was checked, nor the slowing at low pressure. These rates aren't in the simulation.", "Cu(dmap)2": {"fastest_at_400_°C": "Cu(dmap)2 → CuH(dmap) + CH3N(CH3)CH2C(CH3)O", "log10 of the calculated channels' forward rate per second at 200, 300 and 400 °C": {"ωB97M-V": [-3.4, -0.4, 1.7], "PBE0-D3(BJ)": [-2.5, 0.4, 2.4], "r²SCAN-D4": [-1.3, 1.3, 3.2], "ωB97M(2)": [-3.2, -0.2, 1.9]}}, "CH3CH2I": {"fastest_at_400_°C": "CH3CH2I → C2H5 + I", "log10 of a ceiling on the calculated channels' forward rate per second at 200, 300 and 400 °C": {"ωB97M-V": [-9.1, -5.1, -2.4], "PBE0-D3(BJ)": [-9.4, -5.3, -2.5], "r²SCAN-D4": [-8.0, -4.2, -1.5], "ωB97M(2)": [-10.2, -6.0, -3.1], "CCSD(T)": [-10.0, -5.8, -3.0]}}, "H2": {"fastest_at_400_°C": "H2 → 2 H", "log10 of a ceiling on the calculated channels' forward rate per second at 200, 300 and 400 °C": {"ωB97M-V": [-39.8, -31.6, -25.8], "PBE0-D3(BJ)": [-38.0, -30.1, -24.5], "r²SCAN-D4": [-39.4, -31.3, -25.6], "ωB97M(2)": [-39.8, -31.6, -25.8], "CCSD(T)": [-40.2, -31.9, -26.1]}}}}, "simulated_growth": {"about": "Simulated every 25 °C. Growth is the metal's atoms a nm² in the last cycle, and counts from 0.15. It's unlimited, as in chemical vapour deposition, if it's over 30 or if a dose of the precursor by itself still deposits over a quarter as much after 200 to 1,900 s of it, on the shared steps, which lack any traps or routes that this cycle's add. That deposit may then still be changing, by tenfold or more. What one reactant deposits otherwise is named at about that share, and etching is a net loss of the metal. Such rates assume an endless supply of gas. Self-limited growth needn't be saturated, since the cycle may clear the residues that stop a reactant by itself. A window is where growth is self-limited, the metal's share of the deposit is within 9 at.% of the film's, the precursor doesn't go on depositing with its residues, and no foreign solid is named. One is named only if it's favoured at the end of every dose (in unlimited growth, of the precursor's), among the elements and the incomplete set of compounds, nearly all binary, that were calculated. The face also has to hold over one atom a nm² of each of its foreign elements, even if only in whole ligands, so a solid may be favoured within a window too. Of several, the one that gains most for each of its atoms is named, though another may be more stable. All four functionals put every checked deposition from a halide, a carbonyl or RuO4 too far uphill, by about half of its enthalpy's mean size, so a lack of growth, or etching, may be false even where they agree.", "doubt": "Published ALD with this precursor runs at 80 to 175 °C, so any deposition by itself there, and the unlimited growth that follows from it, are probably false. As the precursor lands, a ligand already lets go of much of its hold on the metal, so its binding includes that, and its first barriers aren't those of the whole molecule. Whether a search finds such a form is partly chance, and can make similar precursors' binding differ by over 2 eV. The precursor's carbon has no sink in the model's main runs, so any that stays shuts the face, and limits the growth by assumption. A lack of deposition by the precursor alone, or a window's upper end, is therefore no sign that it's stable. In the other limit, if its carbon can also become graphite with no barrier, which may be too easy, the precursor alone first goes on depositing at 50 °C in rev-vdW-DF2. Only bare C atoms and chains become graphite, so any other fragments can jam the face, and delay that by over 100 K. Up to 400 °C the film is etched as CuI in only some functionals (375 to 400 °C in RPBE), so that may be their error. At 375 °C that gas's vapour pressure is about 1e-5 Pa in rev-vdW-DF2, 1e-8 Pa in r²SCAN+rVV10, 1e-5 Pa in optB88-vdW and 1e2 Pa in RPBE.", "rev-vdW-DF2": {"outcomes": {"50 to 650 °C": "unlimited growth"}, "°C": [100, 150, 200, 250, 300, 350, 400], "Cu in a cycle": [1000, 2500, 14000, 65000, 130000, 130000, 120000], "Cu from the precursor alone, with no sink for its carbon": [1000, 2500, 14000, 65000, 130000, 130000, 120000], "Cu from the precursor alone, if its residues can form solids, and its carbon graphite, with no barrier": [1000, 2500, 14000, 65000, 130000, 130000, 120000], "C left in broken ligands by its first dose": [0, 0, 0, 0, 0, 0, 0]}, "r²SCAN+rVV10": {"outcomes": {"50 °C": "unlimited growth", "75 °C": "unlimited growth, with solid CuI favoured", "100 to 350 °C": "unlimited growth", "375 to 625 °C": "unlimited growth, with solid C favoured", "650 °C": "unlimited growth"}, "°C": [100, 150, 200, 250, 300, 350, 400], "Cu in a cycle": [330, 760, 5500, 22000, 82000, 130000, 120000], "Cu from the precursor alone, with no sink for its carbon": [330, 760, 5400, 22000, 82000, 130000, 120000], "Cu from the precursor alone, if its residues can form solids, and its carbon graphite, with no barrier": [330, 760, 5400, 22000, 82000, 130000, 120000], "C left in broken ligands by its first dose": [0, 0.13, 0.042, 0.024, 0.014, 0.0089, 0.43]}, "optB88-vdW": {"outcomes": {"50 °C": "unlimited growth", "75 °C": "unlimited growth, with solid CuI favoured", "100 to 650 °C": "unlimited growth"}, "°C": [100, 150, 200, 250, 300, 350, 400], "Cu in a cycle": [88, 910, 8300, 38000, 120000, 130000, 120000], "Cu from the precursor alone, with no sink for its carbon": [88, 910, 8300, 38000, 120000, 130000, 120000], "Cu from the precursor alone, if its residues can form solids, and its carbon graphite, with no barrier": [88, 910, 8300, 38000, 120000, 130000, 120000], "C left in broken ligands by its first dose": [0, 0, 0, 0, 0, 0, 0]}, "RPBE": {"outcomes": {"50 to 325 °C": "no growth of Cu", "350 to 650 °C": "etching"}, "°C": [100, 150, 200, 250, 300, 350, 400], "Cu in a cycle": [0, 0, 0, 0, -0.04, -0.31, -1.3], "Cu from the precursor alone, with no sink for its carbon": [0, 0, 0, 0, 0, 0, 0], "Cu from the precursor alone, if its residues can form solids, and its carbon graphite, with no barrier": [0, 0, 0, 0, 0, 0, 0], "C left in broken ligands by its first dose": [0, 0, 0, 0, 0, 0, 0], "at_325_°C_where_the_cycles_give_no_growth": {"left_on_each_nm2": {"I*": 3.2}}}, "rev-vdW-DF2, if every adsorbate crowds every other": {"50 to 250 °C": "no growth of Cu", "275 to 650 °C": "unlimited growth"}, "rev-vdW-DF2, if a metal atom can join or leave the film with one halogen, as at a kink": {"50 to 650 °C": "unlimited growth"}}, "one_simulated_cycle": {"about": "Cycle 100 of rev-vdW-DF2's simulation at 50 °C, on each nm². Only the largest amounts are given.", "doses": [{"dose": "Cu(dmap)2", "gases_given_off_less_taken_up": {"CH3N(CH3)CH2C(CH3)O(g)": 2600, "Cu(dmap)2(g)": -1600, "H2(g)": 1100, "Hdmap(g)": 490}, "left_after_its_purge": {"I*": 5.6, "dmap*": 2.0, "H*": 0.87}}, {"dose": "CH3CH2I", "gases_given_off_less_taken_up": {"H2(g)": 0.4, "CH3N(CH3)CH2C(CH3)O(g)": 0.24}, "left_after_its_purge": {"I*": 5.6, "dmap*": 1.8, "H*": 0.31}}, {"dose": "H2", "gases_given_off_less_taken_up": {"CH3N(CH3)CH2C(CH3)O(g)": 0.18, "H2(g)": 0.072}, "left_after_its_purge": {"I*": 5.6, "dmap*": 1.6, "H*": 0.35}}]}, "simulated_window_up_to_400_°C": {"rev-vdW-DF2": "none", "r²SCAN+rVV10": "none", "optB88-vdW": "none", "RPBE": "none", "agreement": "No functional has one.", "rev-vdW-DF2, if every adsorbate crowds every other": "none", "rev-vdW-DF2, if a metal atom can join or leave the film with one halogen, as at a kink": "none"}}